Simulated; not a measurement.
{"property": "XPS core-level shifts at a defect", "host": "zircon, ZrSiO₄", "formula": "ZrSiO4", "space_group": "I4_1/amd", "defect": "Al on a site of Si next to a vacancy of O", "symbol": "Al_Si–v_O(+1)", "charge": 1, "series": ["Core-level shifts of Al in zircon, ZrSiO₄", "Core-level shifts of the host's atoms around a guest on a site of Si next to a vacancy of O in zircon, ZrSiO₄"], "method": "Every value is calculated by DFT, and not measured, in the plane-wave PAW program VASP 6.6.1. The cell has 180 sites, on a lattice from r²SCAN in our DFT code, with one mean-value k-point, a cutoff of 410 eV and the PAW files Al_GW, O, Si_GW and Zr_sv. The start is the lowest state of this charge in an earlier search of many sites, shapes and spins, in r²SCAN and HSE06. Its relaxation is in the meta-GGA r²SCAN, as a closed shell. That state's bonds, charges and core levels are used to choose at most three atoms, within 5.5 Å of the defect. On that structure, r²SCAN, the screened hybrid HSE06 and the GGA PBEsol give each one's binding energy as the difference of two total energies (ΔSCF), without and with a whole core hole. Its electron leaves the cell, the valence electrons relax, and the atoms and the other core electrons are held. The hole has no spin, and there is no spin–orbit coupling. Such an energy holds a constant of the PAW file, so only its shift is given, from a reference in the same supercell. Our own code aligns each cell with the perfect one by its far atoms' core levels, and takes out the potential of a charged defect's images, as Kumagai and Oba's point charges (Phys. Rev. B 89, 195205) in the crystal's calculated static permittivity. Bader charges are from critic2, with the smooth valence density summed in the whole density's basins, so they can differ from all-electron ones. The warm-ups start from neutral atoms' density, which in a charged cell draws a harmless warning from VASP's mixer (BRMIX).", "definitions": "A positive shift is to a higher binding energy. It's that between two peaks of one sample, with one Fermi level, in the limit of few defects. A defect that moves the Fermi level also moves all the peaks together, which isn't counted. A charged defect's own potential is counted, with no screening by free carriers or by a nearby defect of the other sign. The initial-state part is from the Kohn–Sham core level in the ground state, and the screening part is the rest, which is negative where the electrons screen the hole better than at the reference. The final state is the one that an SCF with a closed shell reached, and there are no satellites, widths or intensities. Few atoms lie beside a dilute defect, so a shift doesn't show that its peak could be seen. A small v is a vacancy.", "lab_check": "This method missed its lab check, whose mark was a mean miss of 25%. On 36 shifts of a host's atom with one or two known bonds changed, r²SCAN's mean miss was 0.63 eV, or 56% of the measured shifts' mean size (59% in HSE06 and 52% in PBEsol). Of the 34 that were measured at 0.3 eV or more, it gave 33 the right sign and 1 almost no shift, but it gave the smaller shift of Si–H in silicon the wrong sign. All are lines of O, C, Si, Ge or As, so no metal's line was checked, and none was measured at a lone defect in a bulk crystal. They are of the same bond at a surface, at an interface or in a film, where its strain, screening and charge differ. Our shift was too large in 13 of the 14 where our defect was charged (mostly O–H), and too small in 15 of the 22 where it was neutral. On 6 shifts between two forms of a guest, mostly in heavily doped or implanted samples, r²SCAN's mean miss was 2.55 eV (89%), with every sign right. Most of that miss is from two shifts in SiO₂ between forms of opposite charge, which it made about 2.5 times too large.", "known_error": "In our tests in r²SCAN, a cell about twice as large moved 35 shifts at 16 charged defects by a mean 0.02 eV (1.5% of their mean size) and at most 0.08, and 12 shifts at 6 neutral ones by a mean 0.04 eV (6%) and at most 0.15, at a deep defect in silicon. A cutoff of 600 eV with harder PAW files for the light elements moved 20 shifts by a mean 0.01 eV (0.7%). Like atoms' core levels in the perfect cells differ by up to 0.04 eV, and mostly by under 0.01, so a shift of under 0.1 eV means little. Searching 61 defects again, with three times the random moves, found a lower state at 7 of their 183 stable charges (4%).", "notes": ["In our tests on a few gas molecules, the frozen core of this PAW file for Al put two Al 2p shifts a mean 0.15 eV (12%) off all-electron ΔSCF's in PySCF."], "lines": [{"line": "Al 2p", "atom": "Al1", "which": "the defect's own Al", "neighbours_in_r²SCAN": "4 O at 1.71 to 1.97 Å", "Bader_charge_in_r²SCAN_e": 2.46, "against": "the line of Al_Si(-1) in the same crystal", "shift_eV": {"r²SCAN": 1.36, "HSE06": 1.39, "PBEsol": 1.27}, "agreement_between_methods": "The three methods agree on the sign. They span 0.12 eV, or 9% of their mean size.", "parts_in_r²SCAN_eV": {"initial_state": 1.39, "screening": -0.03}, "alignment_and_images_included_in_r²SCAN_eV": 0.45, "reference_sites_in_r²SCAN": [{"neighbours": "4 O at 1.73 Å", "Bader_charge_e": 2.46}]}, {"line": "O 1s", "atom": "O4", "which": "the O whose bonds the defect changes most, or one of several such, which is on or near a site of its own, 1.7 Å from the nearest part of the defect", "neighbours_in_r²SCAN": "1 Al at 1.72 Å and 2 Zr at 2.04 to 2.28 Å", "Bader_charge_in_r²SCAN_e": -1.42, "against": "the line of O in the perfect crystal", "shift_eV": {"r²SCAN": -0.84, "HSE06": -0.85, "PBEsol": -0.79}, "agreement_between_methods": "The three methods agree on the sign. They span 0.06 eV, or 7% of their mean size.", "parts_in_r²SCAN_eV": {"initial_state": -0.63, "screening": -0.21}, "alignment_and_images_included_in_r²SCAN_eV": 0.18, "reference_sites_in_r²SCAN": [{"neighbours": "1 Si at 1.62 Å and 2 Zr at 2.13 to 2.28 Å", "Bader_charge_e": -1.48}]}, {"line": "Zr 3d", "atom": "Zr6", "which": "the Zr whose bonds the defect changes most, or one of several such, which is on or near a site of its own, 2.3 Å from the nearest part of the defect", "neighbours_in_r²SCAN": "7 O at 2.02 to 2.28 Å", "Bader_charge_in_r²SCAN_e": 2.71, "against": "the line of Zr in the perfect crystal", "shift_eV": {"r²SCAN": 0.5, "HSE06": 0.53, "PBEsol": 0.5}, "agreement_between_methods": "The three methods agree on the sign. They span 0.03 eV, or 6% of their mean size.", "parts_in_r²SCAN_eV": {"initial_state": 0.53, "screening": -0.03}, "alignment_and_images_included_in_r²SCAN_eV": 0.17, "reference_sites_in_r²SCAN": [{"neighbours": "8 O at 2.13 to 2.28 Å", "Bader_charge_e": 2.75}]}], "structure_in_r²SCAN": {"shape": "One Al lies 0.93 Å from a 4-fold site of Si, with 4 O at 1.71 to 1.97 Å. A 3-fold site of O is empty, 2.54 Å from the Al.", "largest_force_eV_per_Å": 0.03, "triplet_above_the_closed_shell_at_this_structure_and_k_point_eV": 4.49, "nearest_and_most_shifted_atoms": {"columns": "atom, x, y and z (Å from the defect's middle), Bader charge (e), and initial-state shift (eV; Al 2p, O 1s, Si 2p and Zr 3d) from its own site in the perfect crystal, or for one of the defect's own atoms from its reference", "rows": ["Al1 -0.003 1.013 0.764 +2.46 +1.39", "O2 0.001 1.448 -0.886 -1.47 +0.05", "O3 1.276 0.081 1.429 -1.42 -0.63", "O4 -1.280 0.085 1.438 -1.42 -0.63", "O5 0.004 2.104 2.407 -1.59 +0.59", "Zr6 0.004 -3.288 -1.174 +2.71 +0.53", "O7 0.003 -1.856 -2.942 -1.50 +0.51", "Zr8 0.003 0.353 -2.761 +2.74 +0.34", "Zr9 -0.004 0.083 3.323 +2.73 +0.07", "Si10 0.004 3.587 1.738 +3.18 +0.39", "O11 2.039 0.148 -2.238 -1.48 +0.29", "O12 -2.036 0.154 -2.236 -1.49 +0.30", "O13 -1.193 -3.066 0.692 -1.48 +0.45", "O14 1.204 -3.075 0.691 -1.48 +0.45", "O15 -1.213 3.581 0.664 -1.50 +0.35", "O16 1.220 3.586 0.664 -1.50 +0.35", "Si17 0.002 -3.034 -4.112 +3.18 +0.47", "O18 0.009 4.663 2.929 -1.50 +0.57", "O19 0.009 -5.265 -0.775 -1.45 +0.70"]}, "references": {"Al_Si(-1)": "One Al lies on a 4-fold site of Si, with 4 O at 1.73 Å."}, "primitive_cell_Å": ["3.3114 3.3114 2.9940", "-3.3114 -3.3114 2.9940", "3.3114 -3.3114 -2.9940"], "supercell_matrix": [[-3, -2, -2], [2, 0, -1], [0, -1, 2]], "nearest_image_Å": 13.8}, "run_times": ["r²SCAN relaxation in VASP, with core levels and a triplet's single point, 2 runs (179 to 180 atoms): 1,261 to 1,541 s each on 16 vCPUs (AMD EPYC, Intel Xeon).", "r²SCAN relaxation of the perfect cell in VASP, with core levels (180 atoms): 726 s on 16 vCPUs (AMD EPYC).", "r²SCAN single point in VASP, and its Bader charges in critic2, 3 runs (179 to 180 atoms): 317 to 728 s each on 16 vCPUs (AMD EPYC, Intel Xeon).", "r²SCAN single points without a core hole and with each, in VASP, from a semilocal warm-up, 4 runs (179 to 180 atoms): 569 to 1,279 s each on 16 vCPUs (AMD EPYC, Intel Xeon).", "HSE06 single point without a core hole, in VASP, from a semilocal warm-up, 3 runs (179 to 180 atoms): 1,585 to 1,945 s each on 16 vCPUs (AMD EPYC).", "HSE06 single point with a core hole, in VASP, from a semilocal warm-up, 6 runs (179 to 180 atoms): 1,376 to 2,301 s each on 16 vCPUs (AMD EPYC, Intel Xeon).", "PBEsol single points without a core hole and with each, in VASP, from a semilocal warm-up, 4 runs (179 to 180 atoms): 354 to 840 s each on 16 vCPUs (AMD EPYC).", "PBEsol single point without a core hole, in VASP, from a semilocal warm-up (180 atoms): 254 s on 16 vCPUs (AMD EPYC)."]}